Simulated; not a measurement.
{"property": "charge levels of a point defect", "host": "cubic BN", "formula": "BN", "space_group": "F-43m", "defect": "a vacancy of B", "symbol": "v_B", "method": "The defects' values and the gaps are calculated by DFT, and not measured. The main ones are the hybrid HSE06's, with PBE0's and r²SCAN's beside them where those were obtained. The program is the DFT code, a plane-wave PAW code, at 420 eV, with one mean-value k-point in each supercell. In every functional the cell is held at r²SCAN's lattice, and the host's sites and the distances between them are r²SCAN's. At each charge r²SCAN relaxed many starts in the small cell (sites, bonds made or broken, spins and random moves), and the best of those in the main cell. HSE06 then relaxed the best few at the charges that might be stable, with further starts where a carrier might settle on one atom. PBE0, whose gap is wider, relaxed HSE06's lowest states again. Charged cells have Kumagai and Oba's correction (Phys. Rev. B 89, 195205), by our own code, with the static permittivity. Band edges are the perfect crystal's in the same functional, a hybrid's from a coarse mesh plus r²SCAN's change to a fine one, and they aren't shifted to the measured gap. As a check of the size, r²SCAN's lowest structures were relaxed again in the large cell. There is no spin–orbit coupling, dispersion term or vibrational energy. Each run's spin is collinear and fixed. Open shells with no net spin were tried only on dangling bonds in a covalent crystal, or where some moments had turned over by themselves. Holes on separate anions were mostly tried only with parallel spins, so their net spin is undecided.", "known_error": "Against 60 measured levels of pairs, most of them in Si and none a deep one in an oxide, this method's HSE06 missed by 0.09 eV on average and by at most 0.42, so close levels or spins may be in the wrong order, and 14 of the 60 came out metastable or at or beyond a band's edge. Against 18 measured binding energies HSE06 missed by 0.21 eV on average and by at most 0.74, nearly always binding too strongly. Other functionals' values weren't checked against measurements. Levels in wide-gap oxides and nitrides are probably less sure, since they move with the share of exact exchange. The large cell moved about 95% of r²SCAN's levels and bindings by 0.09 eV or less, though it tends to move a layered host's further. Searching 61 defects again, with three times the random moves, found a lower state in HSE06 for 5 of them, by 0.2 to 0.5 eV, and at 7 of 183 stable charges.", "definitions": "Each charge has the lowest sites, shape and spin that were found for it, so a level may join states on unlike sites. Levels are thermodynamic. Stable charges, structures and unlabelled values are HSE06's. A level at or just beyond an edge is of a localised state, and may lie inside the real gap, above all where HSE06's is too narrow. Another functional's values are for the same charges, from its own valence band, and may lie outside its own gap. They're left out where no such state was obtained in it, or its lowest isn't counted. A state isn't counted if a carrier has over 30% of its weight spread on the far half of the atoms, so shallow, hydrogen-like levels are missing, and such a donor or acceptor shows as charged across the gap. Nor is one in which the host breaks down at an extreme charge, by joining its anions with more holes than the parts bring or by further atoms leaving their sites, though most that have a milder charge's shape do count, as do most pairs with v_O at +2. Such states weren't searched in full. A state's energy is its cell's less the perfect cell's, with its electrons exchanged at the valence band's top and no reservoir for its atoms. Its nearest atoms are in Å from its middle. An atom's moment is the spin in its share of the cell, which can be a neighbour's dangling bond's. A small v is a vacancy.", "notes_with_values_in_HSE06_unless_they_name_another_method": ["Some of these results are doubtful; see the notes after them."], "band_gap_eV": {"HSE06": 5.79, "PBE0": 6.56, "r2SCAN": 5.0}, "stable_charges_in_HSE06": [1, 0, -1, -2, -3], "charge_transition_levels": [{"transition": "(+1/0)", "above_valence_band_eV": {"HSE06": 0.26, "PBE0": 0.63, "r2SCAN": -0.21, "r2SCAN_in_the_large_cell": -0.21}, "below_conduction_band_in_HSE06_eV": 5.54}, {"transition": "(0/-1)", "above_valence_band_eV": {"HSE06": 2.24, "PBE0": 2.62, "r2SCAN": 1.66, "r2SCAN_in_the_large_cell": 1.68}, "below_conduction_band_in_HSE06_eV": 3.55}, {"transition": "(-1/-2)", "above_valence_band_eV": {"HSE06": 2.86, "PBE0": 3.23, "r2SCAN": 2.35, "r2SCAN_in_the_large_cell": 2.34}, "below_conduction_band_in_HSE06_eV": 2.93}, {"transition": "(-2/-3)", "above_valence_band_eV": {"HSE06": 3.51, "PBE0": 3.88, "r2SCAN": 3.01, "r2SCAN_in_the_large_cell": 3.02}, "below_conduction_band_in_HSE06_eV": 2.29}], "states": [{"method": "HSE06", "charge": 3, "stable_for_fermi_levels_eV": null, "net_spin_μB": 0, "structure": "A 4-fold site of B is empty.", "energy_eV": {"HSE06": 166.908}, "of_which_Kumagai_Oba_correction_eV": 1.523}, {"method": "HSE06", "charge": 1, "stable_for_fermi_levels_eV": [0.0, 0.26], "net_spin_μB": 0, "structure": "A 4-fold site of B is empty. Its largest moments, in μB, are 0.71 on N, -0.70 on N, -0.70 on N and 0.69 on N. With opposed moments it may be a broken-symmetry stand-in, in which case the true spin state and the gaps to other spins may differ.", "energy_eV": {"HSE06": 164.308}, "of_which_Kumagai_Oba_correction_eV": 0.148, "nearest_atoms": ["N 1.01 -1.00 -1.01", "N 1.01 1.00 1.01", "N -1.01 1.00 -1.01", "N -1.01 -1.00 1.01"], "next_state_found": {"method": "HSE06", "higher_by_eV": {"HSE06": 0.05}, "net_spin_μB": 2, "structure": "A 4-fold site of B is empty. Its largest moments, in μB, are 0.73 on N, 0.72 on N, 0.72 on N and -0.62 on N. With opposed moments it may be a broken-symmetry stand-in, in which case the true spin state and the gaps to other spins may differ."}}, {"method": "HSE06", "charge": 0, "stable_for_fermi_levels_eV": [0.26, 2.24], "net_spin_μB": 3, "structure": "A 4-fold site of B is empty. Its largest moments, in μB, are 0.62 on N, 0.60 on N, 0.60 on N and 0.60 on N.", "energy_eV": {"HSE06": 164.566}, "of_which_Kumagai_Oba_correction_eV": 0, "nearest_atoms": ["N 0.98 0.98 0.98", "N 0.98 -0.98 -0.98", "N -0.98 0.98 -0.98", "N -0.98 -0.98 0.98"], "next_state_found": {"method": "HSE06", "higher_by_eV": {"HSE06": 0.27}, "net_spin_μB": 1, "structure": "A 4-fold site of B is empty. Its largest moments, in μB, are -0.75 on N, 0.52 on N, 0.52 on N and 0.51 on N. With opposed moments it may be a broken-symmetry stand-in, in which case the true spin state and the gaps to other spins may differ."}}, {"method": "HSE06", "charge": -1, "stable_for_fermi_levels_eV": [2.24, 2.86], "net_spin_μB": 2, "structure": "A 4-fold site of B is empty. Its largest moments, in μB, are 0.60 on N, 0.60 on N and 0.38 on N.", "energy_eV": {"HSE06": 166.805}, "of_which_Kumagai_Oba_correction_eV": 0.351, "nearest_atoms": ["N 0.98 -0.95 -0.98", "N -0.98 -0.96 0.98", "N -0.98 0.99 -0.99", "N 0.99 0.99 0.98"]}, {"method": "HSE06", "charge": -2, "stable_for_fermi_levels_eV": [2.86, 3.51], "net_spin_μB": 1, "structure": "A 4-fold site of B is empty. Its largest moments, in μB, are 0.67 on N.", "energy_eV": {"HSE06": 169.669}, "of_which_Kumagai_Oba_correction_eV": 1.203, "nearest_atoms": ["N 0.97 -0.97 -0.99", "N 0.97 0.99 0.97", "N -0.99 -0.97 0.97", "N -0.99 1.00 -1.00"]}, {"method": "HSE06", "charge": -3, "stable_for_fermi_levels_eV": [3.51, 5.79], "net_spin_μB": 0, "structure": "A 4-fold site of B is empty.", "energy_eV": {"HSE06": 173.177}, "of_which_Kumagai_Oba_correction_eV": 2.553, "nearest_atoms": ["N 0.99 -0.99 -0.99", "N -0.99 -0.98 0.99", "N 0.99 0.99 0.99", "N -0.99 0.99 -0.99"]}], "search": {"charges_tried": [-5, -4, -3, -2, -1, 0, 1, 2, 3], "r2SCAN_relaxations_in_the_small_cell": 491, "r2SCAN_relaxations_in_the_main_cell": 30, "HSE06_relaxations": 10}, "host_crystal": {"lattice": "relaxed in r²SCAN", "primitive_cell_Å": ["1.8048 -1.8048 0.0000", "-1.8048 0.0000 -1.8048", "1.8048 1.8048 0.0000"], "atoms_Å": ["B 0.0000 0.0000 0.0000", "N 0.9024 -0.9024 -0.9024"], "static_permittivity_in_r2SCAN_xx_yy_zz": [6.9, 6.9, 6.9], "supercells": {"small": {"atoms": 96, "nearest_image_Å": 8.8}, "main": {"atoms": 216, "nearest_image_Å": 10.8, "matrix": [[-3, 0, 3], [-3, 0, -3], [-3, -6, -3]], "k_point": [0.23, -0.23, -0.25]}, "large": {"atoms": 512, "nearest_image_Å": 14.4}}}, "notes_on_the_results": {"notes_with_values_in_HSE06_unless_they_name_another_method": ["v_B(+1) has another spin within 0.1 eV, so its spin is undecided.", "v_B(-3) has a charge correction of 2.6 eV, so its energy is less sure."]}, "run_times": ["search of many r²SCAN relaxations, four at a time, in the small cell, 9 runs (95 atoms): 203 to 844 s each on 16 vCPUs (AMD EPYC).", "r²SCAN relaxation, in the main cell, 31 runs: 24 to 208 s each on 8 vCPUs (AMD EPYC).", "HSE06 band edges, in the primitive cell (2 atoms): 5 s on 32 vCPUs (AMD EPYC).", "r²SCAN band edges, in the primitive cell, 2 runs (2 atoms): 6 to 28 s each on 32 vCPUs (AMD EPYC).", "HSE06 relaxation, in the main cell, 11 runs: 4 to 12 s each on one H100.", "r²SCAN relaxation, in the large cell, 6 runs: 4 to 11 s each on one H100.", "PBE0 relaxation, in the main cell, 6 runs: 4 to 7 s each on one H100.", "PBE0 band edges, in the primitive cell (2 atoms): 5 s on 32 vCPUs (AMD EPYC)."]}